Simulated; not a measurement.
{"formula": "ZnCm2TiO6", "space_group": "P2_1/c", "property": "band gap", "method": {"name": "HSE06, without phonons or spin–orbit coupling, but for the values that name the coupling", "program": "dft", "known_error": "We have no test on such magnets, and in our tests on four magnetic dioxides of actinides HSE06 missed the measured gap by 0.3 eV on average."}, "notes": ["That is with the moments along c, and is only an estimate, since a magnet's band edges may be other states in the two methods.", "Coordinates of k are in the reciprocal axes of the conventional cell.", "The remaining notes are on the crystal's structure and ground state.", "Nearly all the compounds of Cm from which the hull is built are copies of like elements' compounds, so a missing competing phase is likelier than usual.", "r²SCAN can choose the wrong magnetic order, or give one to a crystal that really has none."], "structure": {"cell": {"a": 5.428, "b": 5.677, "c": 9.451, "beta": 124.75}, "sites": [["Zn", "2a", 0, 0, 0], ["Cm", "4e", 0.2337, 0.0605, 0.749], ["Ti", "2d", 0.5, 0, 0.5], ["O", "4e", 0.1592, 0.1907, 0.4506], ["O", "4e", 0.2571, 0.711, 0.446], ["O", "4e", 0.3574, 0.0316, 0.2579]], "relaxed_in": "r²SCAN", "starting_structure": "a guess, made by putting other elements into another crystal's structure, with its cell estimated from like compounds, by learned potentials and a fit to DFT's volumes"}, "values": {"band_gap_eV": 4.63, "gap_type": "direct", "valence_top_at": "zone-boundary point k = (0.5, 0, 0)", "conduction_bottom_at": "zone-boundary point k = (0.5, 0, 0)", "least_direct_gap_eV": 4.63, "band_gap_with_spin_orbit_eV": 4.11}, "ground_state": {"method": "r²SCAN", "program": "dft", "energy_above_hull_meV_per_atom": 7, "band_gap_eV": 3.1, "band_gap_with_spin_orbit_eV": 2.58, "magnetic_order": "antiferromagnetic"}, "notes_on_the_results": {"notes": ["The valence bands are as high at a point near k = (0.39, 0, 0.04), to within 0.01 eV.", "The gap with spin–orbit coupling is HSE06's, less the 0.52 eV that the coupling takes from the gap in r²SCAN on this structure."]}, "run_times": {"this_property": ["HSE06 single point with band energies (20 atoms, 24 k-points, bands at 10 k-points, spin-polarised): 5.2 min on 16 vCPUs (Intel Xeon)."]}}